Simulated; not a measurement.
{"formula": "Rh2AuAl", "space_group": "P4/mmm", "property": "orbital make-up of the electronic states", "method": {"name": "r²SCAN, with Löwdin's projections of the states", "program": "our DFT code", "known_error": "In our tests on 61 crystals, our DFT code and VASP agreed within 0.05 eV on a centre and 1 point on a share nine times in ten, but another choice of orbitals often changes a share by 10 to 60% of itself, and typically moves a centre by 0.1 eV, or by 0.3 for an early metal's d and 0.7 for a metal's p."}, "notes": ["Our DFT code projects the states on free atoms' orbitals, made orthogonal by Löwdin's method, and our own script averages over energy, so counts and shares are approximate.", "A shell's centre is the mean energy of the middle 80% of its filled states, over all its element's atoms, and its marks are the means around their 10% and 90% points. Its count includes its share of the bonds, so a formally empty shell has one too.", "Energies are from the Fermi level, and states are counted down to −12 eV, or −17 for Al 3p. A shell may have gaps between its marks, so its centre is a mean and needn't be a level. Weight in a distant band can pull a mark far out, and the centre too.", "Densities of states are of both spins, and are converged to about 5%, except beside narrow peaks and in dips. Those at the Fermi level are averaged over about 0.1 eV, so beside a steep edge they take in its tail.", "The rest of the states lies in shells that aren't named, such as most elements' outer s, or in no orbital, as between the atoms. Most metals' empty p shells aren't projected on, so their neighbours' counts and shares take in part of that weight.", "These states are calculated without spin–orbit coupling, which would split Au 5d."], "values": {"filled_shells": {"Rh 4d": {"electrons_per_atom": 8.5, "centre_eV": -2.29, "lower_mark_eV": -5.0, "upper_mark_eV": -0.5}, "Au 5d": {"electrons_per_atom": 9.7, "centre_eV": -4.14, "lower_mark_eV": -5.7, "upper_mark_eV": -1.6}, "Al 3p": {"electrons_per_atom": 2.0, "centre_eV": -4.13, "lower_mark_eV": -7.1, "upper_mark_eV": -1.2}}, "states_at_the_fermi_level_per_eV_per_atom": 0.67, "mean_states_per_eV_per_atom_in_ranges_from_the_fermi_level": {"−1.5 to 0 eV": 1.16, "−0.3 to 0 eV": 0.97, "0 to 0.3 eV": 0.59, "0 to 1.5 eV": 0.36}, "shares_at_the_fermi_level_percent": {"Rh 4d": 72, "Au 5d": 11, "Al 3p": 7, "the rest": 10}, "states_at_the_fermi_level_per_eV_per_atom_of_its_element": {"Rh 4d": 0.96, "Au 5d": 0.3, "Al 3p": 0.19}}, "structure": {"cell": {"a": 2.916, "c": 6.828}, "sites": [["Rh", "2g", 0, 0, 0.2863], ["Au", "1c", 0.5, 0.5, 0], ["Al", "1d", 0.5, 0.5, 0.5]], "relaxed_in": "r²SCAN", "starting_structure": "a calculated one from the Alexandria database"}, "ground_state": {"method": "r²SCAN", "program": "our DFT code", "energy_above_hull_meV_per_atom": 89, "magnetic_order": "none"}, "notes_on_the_results": {"notes": ["Within 1.5 eV of the Fermi level the density of states, per eV and atom and averaged over about 0.1 eV, is highest (1.58) at the lower end of that range. Within 1.5 eV of the Fermi level it is lowest (0.24) at +1.15 eV."]}, "run_times": {"this_property": ["Our DFT code, r²SCAN single point with density of states (4 atoms, 720 k-points, 4,840-point k-mesh for the density of states): 33 s on 4 vCPUs (Intel Xeon)."]}}